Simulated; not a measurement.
{"formula": "Rb3MnO3", "space_group": "P2_1/c", "property": "orbital make-up of the electronic states", "method": {"name": "r²SCAN+U (U = 1.7 eV on Mn), with Löwdin's projections of the states", "program": "our DFT code", "known_error": "In our tests on eleven compounds of Cr to Ni, VASP's U, which acts on other orbitals than our DFT code's, gave the d states 1 to 9 points more of the valence edge, in one made the lowest empty state another band's, and moved the d states' centre up by up to 0.4 eV and the anion's p down by up to 0.6 in the five where those were compared, while another choice of orbitals often changes a share by 10 to 60% of itself."}, "notes": ["Our DFT code projects the states on free atoms' orbitals, made orthogonal by Löwdin's method, and our own script averages over energy, so counts and shares are approximate.", "A shell's centre is the mean energy of the middle 80% of its filled states, over all its element's atoms, and its marks are the means around their 10% and 90% points. Its count includes its share of the bonds, so a formally empty shell has one too.", "What a shell has below the lowest energy that is counted, as in the 2s bands of N, O and F, is left out, so its count can be short.", "Energies are from the valence-band top, and states are counted down to −12 eV, or −17 for Rb 4p. A shell may have gaps between its marks, so its centre is a mean and needn't be a level. Weight in a distant band can pull a mark far out, and the centre too.", "The U lowers the filled states of the shell that it acts on and raises the empty ones, so these figures depend on its size.", "The shares of the highest filled and the lowest empty state are means over any states that are degenerate with them. Those within 0.3 eV can differ, since a flatter band nearby can outweigh that state.", "The rest of the states lies in shells that aren't named, such as most elements' outer s, or in no orbital, as between the atoms. At the lowest empty state it is so large that the named shells are a poor description. Most metals' empty p shells aren't projected on, so their neighbours' counts and shares take in part of that weight.", "These states are calculated without spin–orbit coupling, which would split Rb 4p.", "The remaining notes are on the crystal's structure and ground state.", "In our tests on oxides, the gap in r²SCAN with a U missed measured ones by 0.5 eV on average, and was about as often too wide as too narrow.", "r²SCAN+U can choose the wrong magnetic order, or give one to a crystal that really has none."], "caution": "The crystal's structure or ground state is in some doubt; see the notes after the results.", "values": {"filled_shells": {"Rb 4p": {"electrons_per_atom": 5.9, "centre_eV": -11.12, "lower_mark_eV": -11.7, "upper_mark_eV": -10.6}, "Mn 3d": {"electrons_per_atom": 5.0, "centre_eV": -3.07, "lower_mark_eV": -4.6, "upper_mark_eV": -0.3}, "O 2p": {"electrons_per_atom": 5.2, "centre_eV": -2.15, "lower_mark_eV": -4.1, "upper_mark_eV": -0.5}}, "shares_within_0.3_eV_of_the_valence_band_top_percent": {"O 2p": 64, "Mn 3d": 31, "the rest": 5}, "shares_within_0.3_eV_of_the_conduction_band_bottom_percent": {"Mn 3d": 45, "O 2p": 38, "the rest": 17}, "shares_of_the_highest_filled_state_percent": {"O 2p": 66, "Mn 3d": 30, "the rest": 4}, "shares_of_the_lowest_empty_state_percent": {"Mn 3d": 8, "O 2p": 2, "the rest": 89}}, "structure": {"cell": {"a": 6.911, "b": 11.839, "c": 7.042, "beta": 98.7}, "sites": [["Rb", "4e", 0.0083, 0.2251, 0.0717], ["Rb", "4e", 0.3432, 0.512, 0.6436], ["Rb", "4e", 0.469, 0.2094, 0.4967], ["Mn", "4e", 0.156, 0.5035, 0.1552], ["O", "4e", 0.1031, 0.0713, 0.4062], ["O", "4e", 0.2693, 0.1164, 0.802], ["O", "4e", 0.2998, 0.6246, 0.2711]], "relaxed_in": "r²SCAN+U (U = 1.7 eV on Mn)", "starting_structure": "a calculated one from the Materials Project"}, "ground_state": {"method": "r²SCAN+U", "program": "our DFT code", "energy_above_hull_meV_per_atom": 0, "magnetic_order": "antiferromagnetic"}, "notes_on_the_results": {"notes": ["The highest energy at which Rb 4p holds most of the states is −10.49 eV, and the next band begins 5.60 eV above that.", "The remaining notes are on the crystal's structure and ground state.", "The electrons with a U may settle in several states, and this is the lowest that a search found in this cell."]}, "run_times": {"this_property": ["Our DFT code, r²SCAN+U single point with density of states (28 atoms, 48 k-points, 320-point k-mesh for the density of states, spin-polarised): 7.8 min on 16 vCPUs (AMD EPYC)."]}}